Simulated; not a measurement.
{"formula": "Li6IrO6", "space_group": "R-3", "property": "band gap", "method": {"name": "HSE06, without phonons or spin–orbit coupling", "program": "dft", "known_error": "In our one test on a magnet of a 4d or 5d metal HSE06's gap was about 2 eV wider than the measured one, and in 44 magnetic insulators of 3d metals it missed by 0.7 eV on average."}, "notes": ["Whether the gap is direct is judged in the zone of the magnetic cell, which is twice as large as the crystal's primitive cell and folds its bands.", "Spin–orbit coupling, which is left out, may change this gap.", "The remaining notes are on the crystal's structure and ground state.", "The magnetic orders were compared without spin–orbit coupling, which is strong on Ir, and can change which is lowest.", "r²SCAN can choose the wrong magnetic order, or give one to a crystal that really has none."], "structure": {"cell": {"a": 7.778, "c": 6.895}, "sites": [["Li", "18f", 0.0383, 0.2639, 0.6771], ["Ir", "3a", 0, 0, 0], ["O", "18f", 0.0554, 0.2243, 0.1642]], "relaxed_in": "r²SCAN", "starting_structure": "a guess, made by putting other elements into another crystal's structure, and relaxing or resizing it with learned potentials"}, "values": {"band_gap_eV": 2.27, "gap_type": "indirect", "least_direct_gap_eV": 2.32, "band_gap_with_spin_orbit_eV": null}, "ground_state": {"method": "r²SCAN", "program": "dft", "energy_above_hull_meV_per_atom": 0, "band_gap_eV": 1.06, "band_gap_with_spin_orbit_eV": 0.85, "magnetic_order": "antiferromagnetic"}, "notes_on_the_results": {"notes": ["HSE06 with spin–orbit coupling isn't set up here for magnets. The change that the coupling makes in r²SCAN would leave a gap of 2.06 eV, but what it does to this partly filled shell there needn't hold in HSE06."]}, "run_times": {"this_property": ["HSE06 single point with band energies (26 atoms, 32 k-points, bands at 3 k-points, spin-polarised): 73 s on 16 vCPUs (Intel Xeon)."]}}